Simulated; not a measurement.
{"formula": "BaMg2ZnGe", "space_group": "I4mm", "property": "Bader charges", "method": {"name": "r²SCAN, with Bader's analysis of the density", "program": "our DFT code", "known_error": "In our tests on over 100 crystals, our DFT code's and VASP's mean charges of an element differed by 0.01 e in the median, and by about 0.3 e at most, in perchlorates, where our DFT code's match a calculation with all the electrons."}, "notes": ["A Bader charge is not an oxidation state: in a salt it's usually smaller, and in an alloy it also counts how the atoms share the space.", "Our own script averages the atoms' charges, and gives any maximum of the density on a bond between two like atoms of a non-metal or metalloid to those atoms.", "Electrons between the atoms, as in an electride, count as an atom's unless the density has a maximum there."], "values": {"mean_charges_e": {"Ba": 1.19, "Mg": 1.33, "Zn": -1.6, "Ge": -2.26}, "mean_basin_volumes_Å3": {"Ba": 28.4, "Mg": 9.6, "Zn": 36.7, "Ge": 41.6}}, "structure": {"cell": {"a": 4.603, "c": 11.886}, "sites": [["Ba", "2a", 0, 0, 0], ["Mg", "4b", 0, 0.5, 0.2426], ["Zn", "2a", 0, 0, 0.3886], ["Ge", "2a", 0, 0, 0.6069]], "relaxed_in": "r²SCAN", "starting_structure": "a calculated one from the Open Quantum Materials Database"}, "ground_state": {"method": "r²SCAN", "program": "our DFT code", "energy_above_hull_meV_per_atom": 42, "magnetic_order": "none"}, "run_times": {"this_property": ["Our DFT code, r²SCAN single point with Bader charges (5 atoms, 864 k-points): 21 s on 4 vCPUs (AMD EPYC)."]}}